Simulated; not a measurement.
{"formula": "LaMgAuTe3", "space_group": "P2_1/m", "property": "refractive index and optical absorption", "method": {"name": "r²SCAN with spin–orbit coupling, by independent particles, with the shift that would give HSE06's gap without the coupling, and without excitons, local fields or phonons", "program": "dft", "known_error": "In our tests it missed 15 measured gaps of compounds of Tl, Pb or Bi by 0.4 eV on average, mostly too low, and eight refractive indices were 4% too high."}, "notes": ["Each transition is smeared by 0.1 eV, which limits how well an onset is placed.", "The remaining notes are on the crystal's structure and ground state.", "The ground state's two gaps alone don't show whether spin–orbit coupling has inverted the bands.", "Without spin–orbit coupling, a narrow gap in r²SCAN+rVV10 of a compound of Sb, Te, Hg or Tl can be too wide as well as too narrow."], "caution": "Some of these results are doubtful; see the notes after them.", "values": {"refractive_index_at_long_wavelengths": 3.58, "electronic_permittivity": 12.8, "refractive_index_at_589_nm": 4.05, "refractive_index_at_589_nm_by_polarisation": {"nearly perpendicular to the bc plane": 3.89, "along b": 4.02, "at 8° from c": 4.23}, "birefringence_at_long_wavelengths": 0.731, "birefringence_at_589_nm": 0.336, "abbe_number": null, "onset_of_direct_absorption_at_1_per_μm_eV": 0.47, "onset_above_band_gap_eV": 0.08, "onset_of_direct_absorption_at_10_per_μm_eV": 2.02, "direct_absorption_at_589_nm_per_μm": 13, "efficiency_of_an_ideal_solar_cell_0.5_μm_thick_by_direct_absorption_percent": 8.2}, "structure": {"cell": {"a": 8.29, "b": 4.287, "c": 9.812, "beta": 100.94}, "sites": [["La", "2e", 0.1874, 0.25, 0.267], ["Mg", "2e", 0.6606, 0.25, 0.1538], ["Au", "2e", 0.0791, 0.25, 0.5793], ["Te", "2e", 0.0931, 0.25, 0.8637], ["Te", "2e", 0.5826, 0.25, 0.8524], ["Te", "2e", 0.714, 0.25, 0.4707]], "relaxed_in": "r²SCAN+rVV10", "starting_structure": "a calculated one from the Alexandria database"}, "ground_state": {"method": "r²SCAN+rVV10", "program": "dft", "energy_above_hull_meV_per_atom": 67, "magnetic_order": "none"}, "notes_on_the_results": {"notes": ["Every transition is moved up by 0.27 eV, which without the coupling would make the least direct gap 0.55 eV, as in HSE06. The coupling narrows r²SCAN's least direct gap by 0.08 eV, to 0.20 eV, which the shift makes 0.47 eV. It narrows r²SCAN's band gap by 0.09 eV, and the same change turns the 0.48 eV in HSE06 into 0.39 eV.", "Some polarisation reaches 1 per μm at 0.47 eV, and at 1.50 eV all of them do, a spread of 1.03 eV. The first polarisation lies along b and the last perpendicular to the ab plane, 90° apart. In between, the strongest absorption falls back to 1.7 per μm, at 0.84 eV.", "Up to 7 eV, the mean ε₂, smoothed by 0.1 eV, has a peak of 12 at 3.8 eV.", "Light of 589 nm lies above the direct gap, so the index there is the real part of a complex one, which we haven't tested and which can change fast with the wavelength. The mean index doesn't rise from 656 nm to 486, where it is 3.81 and 3.76, so it has no Abbe number.", "Sunlight (AM1.5G) offers 67.1 mA/cm² above the band gap of 0.39 eV, of which a film 500 nm thick on a mirror, with no reflection at its front, absorbs 61.3 by direct transitions. With only the radiative loss of a perfect absorber with that gap, a film's efficiency would be 8.2%. That is as uncertain as the absorption near the edge.", "Without the coupling, by the same functional and shift, absorption would reach 1 per μm at 0.55 eV, which is 0.07 eV above its band gap of 0.48 eV; the spread between polarisations would be 1.14 eV; at 589 nm the absorption would be 10 per μm and the index 3.99; a film's efficiency would be 11.9%.", "The shift exceeds the unshifted direct gap with the coupling, so the strength of the absorption near the edge is uncertain. r²SCAN misplaces the f levels of La, so the transitions from or to them are unreliable.", "The onsets share the error of HSE06's gap. In our tests on 27 semiconductors to which it gave under 1 eV, HSE06 missed the measured gap by 0.2 eV on average."]}, "run_times": {"this_property": ["r²SCAN single point, 2 runs (12 atoms): 9 s (30 k-points) and 27 s (120 k-points) on 4 vCPUs (AMD EPYC).", "r²SCAN single point with band energies (12 atoms, 72 k-points, bands at 120 k-points): 18 s on 16 vCPUs (AMD EPYC).", "r²SCAN single point with band energies, 3 runs (12 atoms, 72 k-points): from 15 s (bands at 10 k-points) to 24 s (bands at 12 k-points) on 4 vCPUs (AMD EPYC), summing to 58 s.", "HSE06 single point with band energies, 3 runs (12 atoms, 48 k-points): from 34 s (bands at 9 k-points) to 41 s (bands at 10 k-points) on 16 vCPUs (AMD EPYC), summing to 1.9 min.", "r²SCAN+SOC single point with band energies (12 atoms, 48 k-points, with a search for the band edges over many further k-points): 18 s on 16 vCPUs (AMD EPYC).", "r²SCAN+SOC ground state and band symmetries (12 atoms, 96 k-points): 2.7 min on 16 vCPUs (AMD EPYC).", "r²SCAN+SOC single point with independent-particle optics (12 atoms, 80 k-points, 640-point k-mesh for the optics, 346 bands): 8.5 min on 16 vCPUs (AMD EPYC).", "r²SCAN single point with independent-particle optics (12 atoms, 80 k-points, 640-point k-mesh for the optics, 173 bands): 53 s on 16 vCPUs (AMD EPYC).", "r²SCAN single point with independent-particle optics (12 atoms, 96 k-points, 48-point k-mesh for the optics, 173 bands, k·p interpolation between the k-points): 2.4 min on 4 vCPUs (AMD EPYC).", "Together these used 4.1 vCPU-hours."]}}